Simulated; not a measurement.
{"material": "amorphous Ti₀.₈Pr₀.₂O₁.₉ on GaN", "family": "amorphous insulators on GaN and silicon carbide", "design": {"channel": "GaN", "host": "Ti", "guest": "Pr", "share": 0.2, "nitrogen": 0}, "what": "one periodic stack of amorphous Ti₀.₈Pr₀.₂O₁.₉ and GaN(0001), with two interfaces", "formula": "Ga120Pr8Ti32H18N120O85", "method": "Quenched from the melt with the learned potential PET-MAD, and partly relaxed in r²SCAN (our DFT code) with the channel's inner planes held. The barriers use this stack's line-up, HSE06 edges for the channel, and dielectric-dependent PBE0 edges for the vibrating glass. The channel is two mirrored halves, whose backs are capped with hydrogen and face each other across a gap.", "check_against_measurements": {"summary": "Barriers for holes were compared with 18 photoemission values from three groups, mostly of simple oxides on GaN. A change of insulator within one group's values was 0.63 eV off, against 1.03 eV for predicting no change, but among the metal oxides alone it was hardly better than predicting no change. Barriers for electrons failed the same check (1.6 eV off, no better than no change), and oxynitrides, the interface's own dipole and the other properties are unchecked.", "properties": {"barrier for holes": {"bar": "missed, with an error in a change of 0.63 eV, where 0.5 was allowed and predicting no change gives 1.03", "least_change_taken_as_resolved": "0.65 eV"}}, "failed": {"barrier for electrons": "an error in a change of 1.63 eV, against a bar of 0.50 and 1.60 for predicting no change"}}, "known_limit": "Against 12 measured cases on GaN and SiC, ten of this method's conduction edges were within about 0.8 eV, as often high as low. MgO's was about 3 eV too low, and that of an oxide of Al and Ti 1.5 eV too high. So a change in the barrier for electrons between insulators was no better than predicting none. Where our DFT code holds a lanthanide's 4f shell in the core, it uses pslibrary's PAW files with an added f projector. That projector was set by agreement with VASP, so a repeat in VASP isn't wholly independent.", "caveats": ["The learned potential treated Pr as La. DFT has Pr with its 4f shell in the core, so the edges leave out any 4f levels.", "By our own rule, a cell is partly crystallised if its cations' strongest Bragg peak is over half a perfect crystal's. Glassy ones have 0.15 to 0.4 of it, and some lie between.", "The hybrid's gaps of these glasses can miss those of real films by about 2 eV either way. Silica's is 9.9 eV against a measured 8.9 (Afanas'ev and Stesmans, 2000), and MgO's barriers on GaN are 2.3 eV for holes and 0.1 for electrons, against a measured 1.2 and 2.8 (Supardan and colleagues, 2019)."], "against_photoemission": "This very pair wasn't compared. In the check's TiO₂ on GaN, the insulator's conduction edge over the channel's valence edge is 0.53 eV above one group's measured value, and the barrier for holes is 0.34 eV above one group's measured value. This design may miss by another amount.", "quench_ps": 13.8, "partly_crystallised": false, "strongest_bragg_peak_of_the_cations": 0.257, "barriers_ev": {"electrons": 0.635, "holes": 0.901}, "r2scan_gap_at_one_k_point_ev": 2.427, "largest_force_left_ev_angstrom": 0.179, "structure_from_learned_potential": {"lattice_angstrom": [[9.567, 5.524, 0.0], [-9.567, 5.524, 0.0], [0.0, 0.0, 46.282]], "sites_fractional": [["Ga", 0.9954, 0.4913, 0.6045], ["Ga", 0.1579, 0.8239, 0.6051], ["Ga", 0.9967, 0.9911, 0.6064], ["Ga", 0.1654, 0.3341, 0.6065], ["Ga", 0.3312, 0.6651, 0.6056], ["Ga", 0.3275, 0.1614, 0.6044], ["Ga", 0.4952, 0.4966, 0.6061], ["Ga", 0.6648, 0.8267, 0.6081], ["Ga", 0.495, 0.9977, 0.6059], ["Ga", 0.6613, 0.3285, 0.6069], ["Ga", 0.8278, 0.6615, 0.6062], ["Ga", 0.8352, 0.1615, 0.6072], ["N", 0.1629, 0.6602, 0.5914], ["N", 0.3261, 0.9925, 0.5919], ["N", 0.1609, 0.164, 0.5929], ["N", 0.3307, 0.4981, 0.592], ["N", 0.4999, 0.8326, 0.5932], ["N", 0.4955, 0.3299, 0.5923], ["N", 0.6622, 0.6615, 0.5921], ["N", 0.8308, 0.9934, 0.5933], ["N", 0.6675, 0.1635, 0.5935], ["N", 0.8285, 0.4943, 0.5932], ["N", 0.9937, 0.8257, 0.5913], ["N", 0.9971, 0.3265, 0.5916], ["Ga", 0.1665, 0.666, 0.5497], ["Ga", 0.3324, 0.9986, 0.5498], ["Ga", 0.1654, 0.1665, 0.5504], ["Ga", 0.333, 0.4997, 0.5501], ["Ga", 0.5005, 0.8332, 0.5506], ["Ga", 0.4999, 0.3335, 0.5501], ["Ga", 0.6662, 0.6664, 0.5503], ["Ga", 0.8328, 0.9989, 0.5508], ["Ga", 0.6675, 0.1665, 0.5507], ["Ga", 0.8326, 0.4995, 0.5504], ["Ga", 0.9991, 0.8324, 0.5498], ["Ga", 0.9997, 0.3321, 0.5499], ["N", 0.0, 0.5, 0.5363], ["N", 0.1667, 0.8333, 0.5363], ["N", 0.0, 0.0, 0.5363], ["N", 0.1667, 0.3333, 0.5363], ["N", 0.3333, 0.6667, 0.5363], ["N", 0.3333, 0.1667, 0.5363], ["N", 0.5, 0.5, 0.5363], ["N", 0.6667, 0.8333, 0.5363], ["N", 0.5, 0.0, 0.5363], ["N", 0.6667, 0.3333, 0.5363], ["N", 0.8333, 0.6667, 0.5363], ["N", 0.8333, 0.1667, 0.5363], ["Ga", 0.0, 0.5, 0.494], ["Ga", 0.1667, 0.8333, 0.494], ["Ga", 0.0, 0.0, 0.494], ["Ga", 0.1667, 0.3333, 0.494], ["Ga", 0.3333, 0.6667, 0.494], ["Ga", 0.3333, 0.1667, 0.494], ["Ga", 0.5, 0.5, 0.494], ["Ga", 0.6667, 0.8333, 0.494], ["Ga", 0.5, 0.0, 0.494], ["Ga", 0.6667, 0.3333, 0.494], ["Ga", 0.8333, 0.6667, 0.494], ["Ga", 0.8333, 0.1667, 0.494], ["N", 0.1667, 0.6667, 0.4802], ["N", 0.3333, 1.0, 0.4802], ["N", 0.1667, 0.1667, 0.4802], ["N", 0.3333, 0.5, 0.4802], ["N", 0.5, 0.8333, 0.4802], ["N", 0.5, 0.3333, 0.4802], ["N", 0.6667, 0.6667, 0.4802], ["N", 0.8333, 1.0, 0.4802], ["N", 0.6667, 0.1667, 0.4802], ["N", 0.8333, 0.5, 0.4802], ["N", 0.0, 0.8333, 0.4802], ["N", 1.0, 0.3333, 0.4802], ["Ga", 0.1667, 0.6667, 0.4379], ["Ga", 0.3333, 1.0, 0.4379], ["Ga", 0.1667, 0.1667, 0.4379], ["Ga", 0.3333, 0.5, 0.4379], ["Ga", 0.5, 0.8333, 0.4379], ["Ga", 0.5, 0.3333, 0.4379], ["Ga", 0.6667, 0.6667, 0.4379], ["Ga", 0.8333, 1.0, 0.4379], ["Ga", 0.6667, 0.1667, 0.4379], ["Ga", 0.8333, 0.5, 0.4379], ["Ga", 0.0, 0.8333, 0.4379], ["Ga", 1.0, 0.3333, 0.4379], ["N", 0.0, 0.5, 0.4241], ["N", 0.1667, 0.8333, 0.4241], ["N", 0.0, 0.0, 0.4241], ["N", 0.1667, 0.3333, 0.4241], ["N", 0.3333, 0.6667, 0.4241], ["N", 0.3333, 0.1667, 0.4241], ["N", 0.5, 0.5, 0.4241], ["N", 0.6667, 0.8333, 0.4241], ["N", 0.5, 0.0, 0.4241], ["N", 0.6667, 0.3333, 0.4241], ["N", 0.8333, 0.6667, 0.4241], ["N", 0.8333, 0.1667, 0.4241], ["Ga", 0.0, 0.5, 0.3818], ["Ga", 0.1667, 0.8333, 0.3818], ["Ga", 0.0, 0.0, 0.3818], ["Ga", 0.1667, 0.3333, 0.3818], ["Ga", 0.3333, 0.6667, 0.3818], ["Ga", 0.3333, 0.1667, 0.3818], ["Ga", 0.5, 0.5, 0.3818], ["Ga", 0.6667, 0.8333, 0.3818], ["Ga", 0.5, 0.0, 0.3818], ["Ga", 0.6667, 0.3333, 0.3818], ["Ga", 0.8333, 0.6667, 0.3818], ["Ga", 0.8333, 0.1667, 0.3818], ["N", 0.1667, 0.6667, 0.3679], ["N", 0.3333, 1.0, 0.3679], ["N", 0.1667, 0.1667, 0.3679], ["N", 0.3333, 0.5, 0.3679], ["N", 0.5, 0.8333, 0.3679], ["N", 0.5, 0.3333, 0.3679], ["N", 0.6667, 0.6667, 0.3679], ["N", 0.8333, 1.0, 0.3679], ["N", 0.6667, 0.1667, 0.3679], ["N", 0.8333, 0.5, 0.3679], ["N", 0.0, 0.8333, 0.3679], ["N", 1.0, 0.3333, 0.3679], ["H", 0.3333, 1.0, 0.3459], ["H", 0.1667, 0.1667, 0.3459], ["H", 0.3333, 0.5, 0.3459], ["H", 0.5, 0.8333, 0.3459], ["H", 0.6667, 0.6667, 0.3459], ["H", 0.6667, 0.1667, 0.3459], ["H", 0.8333, 0.5, 0.3459], ["H", 0.0, 0.8333, 0.3459], ["H", 1.0, 0.3333, 0.3459], ["Ga", 0.0033, 0.5091, 0.9983], ["Ga", 0.1716, 0.8397, 0.0013], ["Ga", 0.9972, 0.0002, 0.9974], ["Ga", 0.1674, 0.3341, 0.9999], ["Ga", 0.3395, 0.6746, 0.9984], ["Ga", 0.3372, 0.1699, 0.0005], ["Ga", 0.5005, 0.5017, 0.0011], ["Ga", 0.6671, 0.8352, 0.0012], ["Ga", 0.5123, 0.0113, 0.9997], ["Ga", 0.6729, 0.3407, 0.0024], ["Ga", 0.837, 0.6716, 0.0023], ["Ga", 0.8359, 0.1708, 0.9986], ["N", 0.1722, 0.6714, 0.0133], ["N", 0.3411, 0.0053, 0.0133], ["N", 0.165, 0.165, 0.013], ["N", 0.3324, 0.5034, 0.0134], ["N", 0.5039, 0.8406, 0.0138], ["N", 0.5035, 0.3371, 0.0144], ["N", 0.6673, 0.6676, 0.0145], ["N", 0.8343, 0.0038, 0.0132], ["N", 0.6742, 0.174, 0.0149], ["N", 0.8395, 0.5072, 0.0148], ["N", 0.0046, 0.8408, 0.0143], ["N", 0.0026, 0.3399, 0.0119], ["Ga", 0.1676, 0.6668, 0.0556], ["Ga", 0.3349, 0.0009, 0.0559], ["Ga", 0.1657, 0.1657, 0.0556], ["Ga", 0.3328, 0.5007, 0.0558], ["Ga", 0.5002, 0.8342, 0.056], ["Ga", 0.5005, 0.3338, 0.0565], ["Ga", 0.6666, 0.6666, 0.0566], ["Ga", 0.834, 0.0009, 0.0556], ["Ga", 0.6678, 0.167, 0.0564], ["Ga", 0.8349, 0.501, 0.0566], ["Ga", 0.001, 0.8353, 0.0562], ["Ga", 0.0001, 0.3344, 0.0552], ["N", 0.0, 0.5, 0.0699], ["N", 0.1667, 0.8333, 0.0699], ["N", 0.0, 0.0, 0.0699], ["N", 0.1667, 0.3333, 0.0699], ["N", 0.3333, 0.6667, 0.0699], ["N", 0.3333, 0.1667, 0.0699], ["N", 0.5, 0.5, 0.0699], ["N", 0.6667, 0.8333, 0.0699], ["N", 0.5, 0.0, 0.0699], ["N", 0.6667, 0.3333, 0.0699], ["N", 0.8333, 0.6667, 0.0699], ["N", 0.8333, 0.1667, 0.0699], ["Ga", 0.0, 0.5, 0.1122], ["Ga", 0.1667, 0.8333, 0.1122], ["Ga", 0.0, 0.0, 0.1122], ["Ga", 0.1667, 0.3333, 0.1122], ["Ga", 0.3333, 0.6667, 0.1122], ["Ga", 0.3333, 0.1667, 0.1122], ["Ga", 0.5, 0.5, 0.1122], ["Ga", 0.6667, 0.8333, 0.1122], ["Ga", 0.5, 0.0, 0.1122], ["Ga", 0.6667, 0.3333, 0.1122], ["Ga", 0.8333, 0.6667, 0.1122], ["Ga", 0.8333, 0.1667, 0.1122], ["N", 0.1667, 0.6667, 0.1261], ["N", 0.3333, 1.0, 0.1261], ["N", 0.1667, 0.1667, 0.1261], ["N", 0.3333, 0.5, 0.1261], ["N", 0.5, 0.8333, 0.1261], ["N", 0.5, 0.3333, 0.1261], ["N", 0.6667, 0.6667, 0.1261], ["N", 0.8333, 1.0, 0.1261], ["N", 0.6667, 0.1667, 0.1261], ["N", 0.8333, 0.5, 0.1261], ["N", 0.0, 0.8333, 0.1261], ["N", 1.0, 0.3333, 0.1261], ["Ga", 0.1667, 0.6667, 0.1683], ["Ga", 0.3333, 1.0, 0.1683], ["Ga", 0.1667, 0.1667, 0.1683], ["Ga", 0.3333, 0.5, 0.1683], ["Ga", 0.5, 0.8333, 0.1683], ["Ga", 0.5, 0.3333, 0.1683], ["Ga", 0.6667, 0.6667, 0.1683], ["Ga", 0.8333, 1.0, 0.1683], ["Ga", 0.6667, 0.1667, 0.1683], ["Ga", 0.8333, 0.5, 0.1683], ["Ga", 0.0, 0.8333, 0.1683], ["Ga", 1.0, 0.3333, 0.1683], ["N", 0.0, 0.5, 0.1822], ["N", 0.1667, 0.8333, 0.1822], ["N", 0.0, 0.0, 0.1822], ["N", 0.1667, 0.3333, 0.1822], ["N", 0.3333, 0.6667, 0.1822], ["N", 0.3333, 0.1667, 0.1822], ["N", 0.5, 0.5, 0.1822], ["N", 0.6667, 0.8333, 0.1822], ["N", 0.5, 0.0, 0.1822], ["N", 0.6667, 0.3333, 0.1822], ["N", 0.8333, 0.6667, 0.1822], ["N", 0.8333, 0.1667, 0.1822], ["Ga", 0.0, 0.5, 0.2245], ["Ga", 0.1667, 0.8333, 0.2245], ["Ga", 0.0, 0.0, 0.2245], ["Ga", 0.1667, 0.3333, 0.2245], ["Ga", 0.3333, 0.6667, 0.2245], ["Ga", 0.3333, 0.1667, 0.2245], ["Ga", 0.5, 0.5, 0.2245], ["Ga", 0.6667, 0.8333, 0.2245], ["Ga", 0.5, 0.0, 0.2245], ["Ga", 0.6667, 0.3333, 0.2245], ["Ga", 0.8333, 0.6667, 0.2245], ["Ga", 0.8333, 0.1667, 0.2245], ["N", 0.1667, 0.6667, 0.2383], ["N", 0.3333, 1.0, 0.2383], ["N", 0.1667, 0.1667, 0.2383], ["N", 0.3333, 0.5, 0.2383], ["N", 0.5, 0.8333, 0.2383], ["N", 0.5, 0.3333, 0.2383], ["N", 0.6667, 0.6667, 0.2383], ["N", 0.8333, 1.0, 0.2383], ["N", 0.6667, 0.1667, 0.2383], ["N", 0.8333, 0.5, 0.2383], ["N", 0.0, 0.8333, 0.2383], ["N", 1.0, 0.3333, 0.2383], ["H", 0.3333, 1.0, 0.2603], ["H", 0.1667, 0.1667, 0.2603], ["H", 0.3333, 0.5, 0.2603], ["H", 0.5, 0.8333, 0.2603], ["H", 0.6667, 0.6667, 0.2603], ["H", 0.6667, 0.1667, 0.2603], ["H", 0.8333, 0.5, 0.2603], ["H", 0.0, 0.8333, 0.2603], ["H", 1.0, 0.3333, 0.2603], ["O", 0.3787, 0.7086, 0.9592], ["Ti", 0.8089, 0.8104, 0.9391], ["Ti", 0.0134, 0.2631, 0.6713], ["O", 0.0812, 0.154, 0.6898], ["Pr", 0.977, 0.1599, 0.9201], ["O", 0.3508, 0.1949, 0.961], ["O", 0.5391, 0.1014, 0.7586], ["O", 0.4825, 0.0126, 0.6457], ["O", 0.6238, 0.5017, 0.6974], ["O", 0.0026, 0.4658, 0.6444], ["O", 0.5258, 0.003, 0.815], ["O", 0.987, 0.3831, 0.8369], ["O", 0.0101, 0.557, 0.9591], ["Ti", 0.3109, 0.6001, 0.7963], ["Pr", 0.7736, 0.6918, 0.8019], ["O", 0.241, 0.4145, 0.8079], ["Ti", 0.1629, 0.066, 0.671], ["O", 0.196, 0.1657, 0.8348], ["Ti", 0.852, 0.2998, 0.7362], ["Ti", 0.1261, 0.6194, 0.6625], ["O", 0.4294, 0.7348, 0.9041], ["Ti", 0.8866, 0.391, 0.871], ["O", 0.1649, 0.3032, 0.9594], ["O", 0.9488, 0.9794, 0.9575], ["O", 0.9767, 0.9569, 0.7425], ["O", 0.7196, 0.6387, 0.7496], ["O", 0.9863, 0.1566, 0.8069], ["Ti", 0.0231, 0.7063, 0.942], ["O", 0.475, 0.7434, 0.8097], ["O", 0.674, 0.8807, 0.722], ["Pr", 0.3556, 0.2912, 0.792], ["Pr", 0.1633, 0.649, 0.7362], ["Ti", 0.6301, 0.4543, 0.7358], ["O", 0.4702, 0.4914, 0.9612], ["O", 0.4868, 0.5119, 0.6462], ["O", 0.8348, 0.1784, 0.9581], ["O", 0.6222, 0.3053, 0.646], ["O", 0.1405, 0.2163, 0.7547], ["O", 0.5524, 0.1136, 0.6975], ["Ti", 0.3213, 0.554, 0.8859], ["Ti", 0.4164, 0.058, 0.7274], ["Ti", 0.9706, 0.7671, 0.6732], ["O", 0.0235, 0.9606, 0.645], ["O", 0.8613, 0.6989, 0.9625], ["O", 0.0215, 0.8959, 0.8601], ["Ti", 0.1197, 0.9295, 0.7687], ["Ti", 0.3173, 0.3153, 0.9422], ["Pr", 0.5606, 0.8921, 0.7671], ["O", 0.9896, 0.1507, 0.8626], ["O", 0.7377, 0.6374, 0.8575], ["O", 0.9867, 0.4391, 0.7574], ["O", 0.1128, 0.7669, 0.6435], ["O", 0.1174, 0.9156, 0.6922], ["O", 0.1761, 0.3567, 0.647], ["O", 0.6451, 0.6802, 0.9157], ["O", 0.5536, 0.052, 0.9599], ["Ti", 0.339, 0.5215, 0.6727], ["Ti", 0.9495, 0.0798, 0.7694], ["O", 0.7666, 0.8834, 0.7739], ["O", 0.5616, 0.213, 0.9152], ["Ti", 0.7042, 0.2243, 0.9411], ["O", 0.8229, 0.7703, 0.6949], ["O", 0.3473, 0.159, 0.6975], ["O", 0.788, 0.2825, 0.7938], ["O", 0.5411, 0.5008, 0.8171], ["Ti", 0.5422, 0.187, 0.8776], ["O", 0.3153, 0.6653, 0.6455], ["Ti", 0.794, 0.8233, 0.7328], ["Ti", 0.2818, 0.2095, 0.8715], ["Ti", 0.1318, 0.6943, 0.8728], ["Ti", 0.9567, 0.4604, 0.799], ["O", 0.501, 0.6576, 0.6892], ["O", 0.7106, 0.307, 0.8585], ["O", 0.2175, 0.1976, 0.909], ["O", 0.5982, 0.362, 0.7766], ["O", 0.9423, 0.5765, 0.8687], ["O", 0.8076, 0.656, 0.6463], ["Ti", 0.36, 0.9885, 0.8285], ["Ti", 0.6044, 0.2158, 0.7924], ["O", 0.0132, 0.6442, 0.6907], ["O", 0.6618, 0.8116, 0.6476], ["O", 0.8765, 0.1595, 0.6468], ["O", 0.6573, 0.7967, 0.9616], ["O", 0.1517, 0.6067, 0.7974], ["O", 0.8529, 0.2956, 0.9061], ["Ti", 0.1015, 0.2985, 0.8371], ["O", 0.7114, 0.353, 0.9632], ["O", 0.4703, 0.6198, 0.8603], ["O", 0.2088, 0.5682, 0.6919], ["O", 0.5416, 0.0217, 0.8811], ["O", 0.9348, 0.3065, 0.7019], ["O", 0.7331, 0.3678, 0.7296], ["O", 0.4638, 0.1902, 0.8196], ["O", 0.3732, 0.8803, 0.7245], ["Ti", 0.6468, 0.633, 0.6704], ["O", 0.3553, 0.4791, 0.9167], ["O", 0.4733, 0.3391, 0.8733], ["O", 0.0571, 0.7654, 0.7555], ["O", 0.2461, 0.9411, 0.7988], ["O", 0.3574, 0.6472, 0.7593], ["O", 0.3197, 0.1425, 0.6443], ["Pr", 0.3861, 0.9036, 0.9271], ["O", 0.0009, 0.9355, 0.7984], ["Ti", 0.2627, 0.2464, 0.7238], ["Ti", 0.5538, 0.5141, 0.8548], ["Pr", 0.5562, 0.892, 0.68], ["O", 0.1535, 0.7597, 0.909], ["O", 0.3409, 0.076, 0.8679], ["Ti", 0.4869, 0.1656, 0.6651], ["O", 0.4288, 0.3616, 0.7415], ["O", 0.8387, 0.1359, 0.7522], ["O", 0.8864, 0.5653, 0.8044], ["O", 0.7962, 0.886, 0.8412], ["O", 0.171, 0.8476, 0.961], ["O", 0.1509, 0.5429, 0.8809], ["O", 0.2456, 0.374, 0.8654], ["Pr", 0.5711, 0.8678, 0.8534], ["Ti", 0.4965, 0.6521, 0.9378], ["O", 0.9128, 0.7453, 0.9121], ["Ti", 0.859, 0.7986, 0.8796], ["Ti", 0.9817, 0.0102, 0.8348], ["O", 0.8376, 0.9268, 0.9034], ["O", 0.2846, 0.8147, 0.8508], ["O", 0.2916, 0.3897, 0.6998], ["O", 0.2741, 0.0757, 0.7487]]}, "structure_after_r2scan": {"lattice_angstrom": [[9.567, 5.524, 0.0], [-9.567, 5.524, 0.0], [0.0, 0.0, 46.282]], "sites_fractional": [["Ga", 0.9961, 0.4909, 0.6045], ["Ga", 0.159, 0.8237, 0.6053], ["Ga", 0.9969, 0.99, 0.6067], ["Ga", 0.1658, 0.3335, 0.6066], ["Ga", 0.3324, 0.6652, 0.6059], ["Ga", 0.3281, 0.1604, 0.6049], ["Ga", 0.4957, 0.4957, 0.6066], ["Ga", 0.6649, 0.8259, 0.6089], ["Ga", 0.4959, 0.997, 0.6057], ["Ga", 0.6616, 0.3272, 0.6072], ["Ga", 0.8277, 0.6607, 0.6066], ["Ga", 0.836, 0.1611, 0.6074], ["N", 0.1636, 0.6598, 0.5915], ["N", 0.3268, 0.9924, 0.5919], ["N", 0.1615, 0.1632, 0.5932], ["N", 0.3315, 0.4979, 0.5923], ["N", 0.5007, 0.832, 0.5932], ["N", 0.496, 0.329, 0.5926], ["N", 0.6625, 0.6609, 0.5925], ["N", 0.8313, 0.9926, 0.5936], ["N", 0.6684, 0.1631, 0.5935], ["N", 0.8287, 0.4936, 0.5934], ["N", 0.9941, 0.8248, 0.5916], ["N", 0.9979, 0.3261, 0.5917], ["Ga", 0.1667, 0.666, 0.5498], ["Ga", 0.3324, 0.9987, 0.5499], ["Ga", 0.1655, 0.1664, 0.5505], ["Ga", 0.3332, 0.4998, 0.5503], ["Ga", 0.5007, 0.8332, 0.5507], ["Ga", 0.4999, 0.3335, 0.5503], ["Ga", 0.6662, 0.6664, 0.5506], ["Ga", 0.8327, 0.9986, 0.551], ["Ga", 0.6676, 0.1666, 0.5508], ["Ga", 0.8325, 0.4995, 0.5506], ["Ga", 0.999, 0.8322, 0.55], ["Ga", 0.9998, 0.332, 0.5499], ["N", 0.0, 0.5, 0.5363], ["N", 0.1667, 0.8333, 0.5363], ["N", 0.0, 0.0, 0.5363], ["N", 0.1667, 0.3333, 0.5363], ["N", 0.3333, 0.6667, 0.5363], ["N", 0.3333, 0.1667, 0.5363], ["N", 0.5, 0.5, 0.5363], ["N", 0.6667, 0.8333, 0.5363], ["N", 0.5, 0.0, 0.5363], ["N", 0.6667, 0.3333, 0.5363], ["N", 0.8333, 0.6667, 0.5363], ["N", 0.8333, 0.1667, 0.5363], ["Ga", 0.0, 0.5, 0.494], ["Ga", 0.1667, 0.8333, 0.494], ["Ga", 0.0, 0.0, 0.494], ["Ga", 0.1667, 0.3333, 0.494], ["Ga", 0.3333, 0.6667, 0.494], ["Ga", 0.3333, 0.1667, 0.494], ["Ga", 0.5, 0.5, 0.494], ["Ga", 0.6667, 0.8333, 0.494], ["Ga", 0.5, 0.0, 0.494], ["Ga", 0.6667, 0.3333, 0.494], ["Ga", 0.8333, 0.6667, 0.494], ["Ga", 0.8333, 0.1667, 0.494], ["N", 0.1667, 0.6667, 0.4802], ["N", 0.3333, 1.0, 0.4802], ["N", 0.1667, 0.1667, 0.4802], ["N", 0.3333, 0.5, 0.4802], ["N", 0.5, 0.8333, 0.4802], ["N", 0.5, 0.3333, 0.4802], ["N", 0.6667, 0.6667, 0.4802], ["N", 0.8333, 1.0, 0.4802], ["N", 0.6667, 0.1667, 0.4802], ["N", 0.8333, 0.5, 0.4802], ["N", 0.0, 0.8333, 0.4802], ["N", 1.0, 0.3333, 0.4802], ["Ga", 0.1667, 0.6667, 0.4379], ["Ga", 0.3333, 1.0, 0.4379], ["Ga", 0.1667, 0.1667, 0.4379], ["Ga", 0.3333, 0.5, 0.4379], ["Ga", 0.5, 0.8333, 0.4379], ["Ga", 0.5, 0.3333, 0.4379], ["Ga", 0.6667, 0.6667, 0.4379], ["Ga", 0.8333, 1.0, 0.4379], ["Ga", 0.6667, 0.1667, 0.4379], ["Ga", 0.8333, 0.5, 0.4379], ["Ga", 0.0, 0.8333, 0.4379], ["Ga", 1.0, 0.3333, 0.4379], ["N", 0.0, 0.5, 0.4241], ["N", 0.1667, 0.8333, 0.4241], ["N", 0.0, 0.0, 0.4241], ["N", 0.1667, 0.3333, 0.4241], ["N", 0.3333, 0.6667, 0.4241], ["N", 0.3333, 0.1667, 0.4241], ["N", 0.5, 0.5, 0.4241], ["N", 0.6667, 0.8333, 0.4241], ["N", 0.5, 0.0, 0.4241], ["N", 0.6667, 0.3333, 0.4241], ["N", 0.8333, 0.6667, 0.4241], ["N", 0.8333, 0.1667, 0.4241], ["Ga", 0.0, 0.5, 0.3818], ["Ga", 0.1667, 0.8333, 0.3818], ["Ga", 0.0, 0.0, 0.3818], ["Ga", 0.1667, 0.3333, 0.3818], ["Ga", 0.3333, 0.6667, 0.3818], ["Ga", 0.3333, 0.1667, 0.3818], ["Ga", 0.5, 0.5, 0.3818], ["Ga", 0.6667, 0.8333, 0.3818], ["Ga", 0.5, 0.0, 0.3818], ["Ga", 0.6667, 0.3333, 0.3818], ["Ga", 0.8333, 0.6667, 0.3818], ["Ga", 0.8333, 0.1667, 0.3818], ["N", 0.1667, 0.6667, 0.3679], ["N", 0.3333, 1.0, 0.3679], ["N", 0.1667, 0.1667, 0.3679], ["N", 0.3333, 0.5, 0.3679], ["N", 0.5, 0.8333, 0.3679], ["N", 0.5, 0.3333, 0.3679], ["N", 0.6667, 0.6667, 0.3679], ["N", 0.8333, 1.0, 0.3679], ["N", 0.6667, 0.1667, 0.3679], ["N", 0.8333, 0.5, 0.3679], ["N", 0.0, 0.8333, 0.3679], ["N", 1.0, 0.3333, 0.3679], ["H", 0.3333, 1.0, 0.3459], ["H", 0.1667, 0.1667, 0.3459], ["H", 0.3333, 0.5, 0.3459], ["H", 0.5, 0.8333, 0.3459], ["H", 0.6667, 0.6667, 0.3459], ["H", 0.6667, 0.1667, 0.3459], ["H", 0.8333, 0.5, 0.3459], ["H", 0.0, 0.8333, 0.3459], ["H", 1.0, 0.3333, 0.3459], ["Ga", 0.0043, 0.51, 0.9981], ["Ga", 0.1726, 0.8408, 0.0008], ["Ga", 0.9979, 0.0015, 0.9976], ["Ga", 0.1675, 0.3353, 0.9999], ["Ga", 0.3406, 0.6763, 0.9977], ["Ga", 0.3373, 0.1715, 0.0004], ["Ga", 0.501, 0.5031, 0.0006], ["Ga", 0.6679, 0.8358, 0.001], ["Ga", 0.5118, 0.0106, 0.9994], ["Ga", 0.6728, 0.3407, 0.0017], ["Ga", 0.8381, 0.6726, 0.0021], ["Ga", 0.8357, 0.1711, 0.9988], ["N", 0.1732, 0.6726, 0.013], ["N", 0.3415, 0.0066, 0.0132], ["N", 0.1657, 0.1666, 0.0132], ["N", 0.3332, 0.505, 0.0132], ["N", 0.5045, 0.8408, 0.0138], ["N", 0.5044, 0.3386, 0.0142], ["N", 0.6684, 0.6684, 0.0144], ["N", 0.8347, 0.0044, 0.0133], ["N", 0.6738, 0.1745, 0.0147], ["N", 0.8397, 0.5071, 0.0144], ["N", 0.0059, 0.8418, 0.0142], ["N", 0.0026, 0.3406, 0.0121], ["Ga", 0.1678, 0.667, 0.0554], ["Ga", 0.3349, 0.001, 0.0558], ["Ga", 0.1657, 0.1659, 0.0556], ["Ga", 0.3329, 0.5011, 0.0556], ["Ga", 0.5001, 0.8342, 0.0558], ["Ga", 0.5007, 0.3342, 0.0562], ["Ga", 0.6666, 0.6666, 0.0564], ["Ga", 0.8339, 0.0009, 0.0556], ["Ga", 0.6676, 0.1671, 0.0563], ["Ga", 0.8347, 0.5009, 0.0563], ["Ga", 0.0012, 0.8355, 0.0561], ["Ga", 0.0001, 0.3346, 0.0552], ["N", 0.0, 0.5, 0.0699], ["N", 0.1667, 0.8333, 0.0699], ["N", 0.0, 0.0, 0.0699], ["N", 0.1667, 0.3333, 0.0699], ["N", 0.3333, 0.6667, 0.0699], ["N", 0.3333, 0.1667, 0.0699], ["N", 0.5, 0.5, 0.0699], ["N", 0.6667, 0.8333, 0.0699], ["N", 0.5, 0.0, 0.0699], ["N", 0.6667, 0.3333, 0.0699], ["N", 0.8333, 0.6667, 0.0699], ["N", 0.8333, 0.1667, 0.0699], ["Ga", 0.0, 0.5, 0.1122], ["Ga", 0.1667, 0.8333, 0.1122], ["Ga", 0.0, 0.0, 0.1122], ["Ga", 0.1667, 0.3333, 0.1122], ["Ga", 0.3333, 0.6667, 0.1122], ["Ga", 0.3333, 0.1667, 0.1122], ["Ga", 0.5, 0.5, 0.1122], ["Ga", 0.6667, 0.8333, 0.1122], ["Ga", 0.5, 0.0, 0.1122], ["Ga", 0.6667, 0.3333, 0.1122], ["Ga", 0.8333, 0.6667, 0.1122], ["Ga", 0.8333, 0.1667, 0.1122], ["N", 0.1667, 0.6667, 0.1261], ["N", 0.3333, 1.0, 0.1261], ["N", 0.1667, 0.1667, 0.1261], ["N", 0.3333, 0.5, 0.1261], ["N", 0.5, 0.8333, 0.1261], ["N", 0.5, 0.3333, 0.1261], ["N", 0.6667, 0.6667, 0.1261], ["N", 0.8333, 1.0, 0.1261], ["N", 0.6667, 0.1667, 0.1261], ["N", 0.8333, 0.5, 0.1261], ["N", 0.0, 0.8333, 0.1261], ["N", 1.0, 0.3333, 0.1261], ["Ga", 0.1667, 0.6667, 0.1683], ["Ga", 0.3333, 1.0, 0.1683], ["Ga", 0.1667, 0.1667, 0.1683], ["Ga", 0.3333, 0.5, 0.1683], ["Ga", 0.5, 0.8333, 0.1683], ["Ga", 0.5, 0.3333, 0.1683], ["Ga", 0.6667, 0.6667, 0.1683], ["Ga", 0.8333, 1.0, 0.1683], ["Ga", 0.6667, 0.1667, 0.1683], ["Ga", 0.8333, 0.5, 0.1683], ["Ga", 0.0, 0.8333, 0.1683], ["Ga", 1.0, 0.3333, 0.1683], ["N", 0.0, 0.5, 0.1822], ["N", 0.1667, 0.8333, 0.1822], ["N", 0.0, 0.0, 0.1822], ["N", 0.1667, 0.3333, 0.1822], ["N", 0.3333, 0.6667, 0.1822], ["N", 0.3333, 0.1667, 0.1822], ["N", 0.5, 0.5, 0.1822], ["N", 0.6667, 0.8333, 0.1822], ["N", 0.5, 0.0, 0.1822], ["N", 0.6667, 0.3333, 0.1822], ["N", 0.8333, 0.6667, 0.1822], ["N", 0.8333, 0.1667, 0.1822], ["Ga", 0.0, 0.5, 0.2245], ["Ga", 0.1667, 0.8333, 0.2245], ["Ga", 0.0, 0.0, 0.2245], ["Ga", 0.1667, 0.3333, 0.2245], ["Ga", 0.3333, 0.6667, 0.2245], ["Ga", 0.3333, 0.1667, 0.2245], ["Ga", 0.5, 0.5, 0.2245], ["Ga", 0.6667, 0.8333, 0.2245], ["Ga", 0.5, 0.0, 0.2245], ["Ga", 0.6667, 0.3333, 0.2245], ["Ga", 0.8333, 0.6667, 0.2245], ["Ga", 0.8333, 0.1667, 0.2245], ["N", 0.1667, 0.6667, 0.2383], ["N", 0.3333, 1.0, 0.2383], ["N", 0.1667, 0.1667, 0.2383], ["N", 0.3333, 0.5, 0.2383], ["N", 0.5, 0.8333, 0.2383], ["N", 0.5, 0.3333, 0.2383], ["N", 0.6667, 0.6667, 0.2383], ["N", 0.8333, 1.0, 0.2383], ["N", 0.6667, 0.1667, 0.2383], ["N", 0.8333, 0.5, 0.2383], ["N", 0.0, 0.8333, 0.2383], ["N", 1.0, 0.3333, 0.2383], ["H", 0.3333, 1.0, 0.2603], ["H", 0.1667, 0.1667, 0.2603], ["H", 0.3333, 0.5, 0.2603], ["H", 0.5, 0.8333, 0.2603], ["H", 0.6667, 0.6667, 0.2603], ["H", 0.6667, 0.1667, 0.2603], ["H", 0.8333, 0.5, 0.2603], ["H", 0.0, 0.8333, 0.2603], ["H", 1.0, 0.3333, 0.2603], ["O", 0.3808, 0.7128, 0.9584], ["Ti", 0.8123, 0.8128, 0.9393], ["Ti", 0.0141, 0.2623, 0.6715], ["O", 0.0726, 0.1471, 0.6894], ["Pr", 0.9771, 0.1602, 0.9214], ["O", 0.3495, 0.2007, 0.9613], ["O", 0.5384, 0.0868, 0.7577], ["O", 0.4821, 0.0086, 0.6454], ["O", 0.6188, 0.4913, 0.6985], ["O", 0.0069, 0.4693, 0.6443], ["O", 0.5126, 0.9872, 0.8115], ["O", 0.9797, 0.3745, 0.8384], ["O", 0.0105, 0.5566, 0.9589], ["Ti", 0.3007, 0.5859, 0.7953], ["Pr", 0.7678, 0.6919, 0.8028], ["O", 0.2363, 0.4009, 0.8064], ["Ti", 0.1606, 0.0644, 0.6713], ["O", 0.1923, 0.1647, 0.8343], ["Ti", 0.854, 0.2976, 0.7363], ["Ti", 0.1287, 0.6233, 0.6623], ["O", 0.4364, 0.74, 0.9027], ["Ti", 0.8817, 0.3868, 0.8719], ["O", 0.1631, 0.3075, 0.9595], ["O", 0.9511, 0.9822, 0.9579], ["O", 0.9668, 0.9452, 0.7429], ["O", 0.7139, 0.6283, 0.7511], ["O", 0.9742, 0.1503, 0.8077], ["Ti", 0.0262, 0.7073, 0.9417], ["O", 0.4682, 0.726, 0.8078], ["O", 0.6655, 0.8733, 0.7212], ["Pr", 0.3529, 0.2735, 0.7933], ["Pr", 0.152, 0.6416, 0.7347], ["Ti", 0.6259, 0.4454, 0.7371], ["O", 0.4701, 0.4954, 0.961], ["O", 0.4857, 0.5057, 0.6467], ["O", 0.8316, 0.1775, 0.9587], ["O", 0.6226, 0.301, 0.6464], ["O", 0.1366, 0.199, 0.757], ["O", 0.5477, 0.104, 0.6974], ["Ti", 0.3248, 0.5554, 0.8852], ["Ti", 0.415, 0.049, 0.7274], ["Ti", 0.9661, 0.7665, 0.6737], ["O", 0.0205, 0.9579, 0.6454], ["O", 0.8657, 0.701, 0.9626], ["O", 0.0107, 0.8894, 0.8598], ["Ti", 0.1145, 0.9326, 0.7685], ["Ti", 0.3162, 0.3201, 0.9423], ["Pr", 0.5421, 0.8735, 0.7653], ["O", 0.9971, 0.1481, 0.8638], ["O", 0.7353, 0.6332, 0.8567], ["O", 0.9848, 0.4364, 0.7588], ["O", 0.1191, 0.7718, 0.6439], ["O", 0.1145, 0.9156, 0.6929], ["O", 0.1767, 0.355, 0.6471], ["O", 0.6496, 0.6839, 0.9156], ["O", 0.5503, 0.0457, 0.96], ["Ti", 0.3348, 0.5139, 0.6732], ["Ti", 0.9457, 0.0745, 0.77], ["O", 0.7536, 0.8723, 0.7734], ["O", 0.5501, 0.1873, 0.9145], ["Ti", 0.6986, 0.2171, 0.941], ["O", 0.8183, 0.7597, 0.6959], ["O", 0.3472, 0.1595, 0.6984], ["O", 0.7834, 0.2754, 0.7958], ["O", 0.5384, 0.4894, 0.8163], ["Ti", 0.533, 0.1852, 0.876], ["O", 0.3207, 0.6682, 0.646], ["Ti", 0.782, 0.8148, 0.734], ["Ti", 0.2695, 0.2056, 0.8719], ["Ti", 0.1298, 0.6911, 0.8727], ["Ti", 0.9504, 0.4567, 0.8001], ["O", 0.4981, 0.6461, 0.6901], ["O", 0.7071, 0.3173, 0.8605], ["O", 0.212, 0.2012, 0.91], ["O", 0.5831, 0.335, 0.7756], ["O", 0.941, 0.5736, 0.8703], ["O", 0.8078, 0.6546, 0.6467], ["Ti", 0.3565, 0.9861, 0.8296], ["Ti", 0.6002, 0.1969, 0.7932], ["O", 0.0153, 0.6457, 0.6908], ["O", 0.6573, 0.8088, 0.6483], ["O", 0.8775, 0.1625, 0.6469], ["O", 0.6593, 0.7983, 0.9616], ["O", 0.1462, 0.5966, 0.8019], ["O", 0.8509, 0.2874, 0.9063], ["Ti", 0.0993, 0.2957, 0.8363], ["O", 0.7016, 0.3469, 0.9622], ["O", 0.4755, 0.6166, 0.8597], ["O", 0.2121, 0.5706, 0.6915], ["O", 0.5303, 0.0197, 0.875], ["O", 0.9447, 0.3153, 0.7027], ["O", 0.7345, 0.365, 0.7303], ["O", 0.479, 0.1885, 0.8241], ["O", 0.3657, 0.8685, 0.7242], ["Ti", 0.6427, 0.6236, 0.6717], ["O", 0.3569, 0.4839, 0.9165], ["O", 0.4629, 0.3335, 0.8741], ["O", 0.066, 0.7674, 0.7585], ["O", 0.2446, 0.9672, 0.8009], ["O", 0.3389, 0.6385, 0.7582], ["O", 0.3197, 0.1397, 0.6447], ["Pr", 0.3884, 0.9066, 0.9249], ["O", 0.9898, 0.9316, 0.7985], ["Ti", 0.265, 0.2428, 0.7249], ["Ti", 0.5523, 0.5055, 0.8539], ["Pr", 0.5384, 0.8754, 0.6795], ["O", 0.1557, 0.7611, 0.9087], ["O", 0.3259, 0.0707, 0.8688], ["Ti", 0.4861, 0.1608, 0.665], ["O", 0.4228, 0.3631, 0.7433], ["O", 0.8393, 0.134, 0.752], ["O", 0.8789, 0.561, 0.804], ["O", 0.7864, 0.8839, 0.8414], ["O", 0.1753, 0.8484, 0.9606], ["O", 0.1548, 0.5456, 0.8812], ["O", 0.2435, 0.3762, 0.8647], ["Pr", 0.5606, 0.8577, 0.8504], ["Ti", 0.4987, 0.6573, 0.9372], ["O", 0.9138, 0.7451, 0.9123], ["Ti", 0.8515, 0.7929, 0.8803], ["Ti", 0.9735, 0.0069, 0.8356], ["O", 0.8428, 0.9289, 0.9044], ["O", 0.2808, 0.8101, 0.8498], ["O", 0.2808, 0.3808, 0.7004], ["O", 0.2759, 0.0719, 0.7487]]}, "definitions": "The barrier for holes is the channel's valence edge less the insulator's, and that for electrons is the insulator's conduction edge less the channel's. By our own rule, the glass's valence edge passes over one filled level for every 20 anions, which in oxides usually puts it 0.2 to 0.7 eV under the highest, and with nitrogen can put it further. Its conduction edge passes over up to as many empty levels that are spread over fewer than ten atoms.", "run_times": ["r²SCAN and HSE06 on the channel's crystal in our DFT code (4 atoms): 11 s on 16 vCPUs (Intel Xeon).", "melt, quench and vibrations of the glass with PET-MAD, 6 runs (116 atoms): 2,429 to 2,901 s each on 4 vCPUs (AMD EPYC).", "r²SCAN relaxation of the glass in our DFT code, 6 runs (116 atoms): 364 to 1,298 s each on 16 vCPUs (Intel Xeon).", "levels of the glass in our DFT code, once with HSE06 and twice with dielectric-dependent PBE0, 6 runs (116 atoms): 643 to 965 s each on 16 vCPUs (Intel Xeon).", "melt and quench of the insulator on the channel with PET-MAD, 10 runs (293 atoms): 763 to 1,952 s each on 16 vCPUs (AMD EPYC, Intel Xeon).", "r²SCAN relaxation of the stack in our DFT code, 10 runs (383 atoms): 670 to 1,276 s each on 16 vCPUs (Intel Xeon)."]}